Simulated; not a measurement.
{"formula": "Ag3BiS3", "space_group": "R3c", "property": "dielectric response", "method": {"name": "r²SCAN perturbation theory, at 0 K", "program": "dft", "known_error": "In our tests of r²SCAN on salts of Pb or Bi, without spin–orbit coupling, the static permittivity was typically 17% from the measured one and up to 68% (12 crystals), and no electronic permittivity under 10 was compared with a measurement."}, "notes": ["r²SCAN can greatly overstate the polar distortion of a salt of Pb or Bi, and the frequencies and the static permittivity may then be well off.", "The indices and the reflectance, at normal incidence, hold well below the gap and above the vibrations, and the polarisability is by Clausius and Mossotti's relation. A single permittivity is a mean over directions, and the single index and the reflectance follow from the mean electronic permittivity. The principal indices are listed lowest first, and the birefringence is their spread.", "Tensors have x along a and y in the plane of a and b, and a Born tensor is that of the atom at its site's listed position, with a row for each direction of the field.", "The listed frequencies are harmonic, at Γ and transverse, with each degenerate set given once. Stability away from Γ wasn't calculated.", "The static permittivity is for a cell that keeps its shape, so it leaves out any part from a piezoelectric strain.", "The remaining notes are on the crystal's structure and ground state.", "r²SCAN puts Cu's and Ag's filled d levels too high, so such a compound's gap is typically 0.6 to 1.1 eV too narrow, and can close.", "With spin–orbit coupling a gap in r²SCAN is usually too narrow, so it needn't be nearer the real one than the gap without."], "caution": "Some of these results are doubtful; see the notes after them.", "structure": {"cell": {"a": 11.275, "c": 8.705}, "sites": [["Ag", "18b", 0.0344, 0.3006, 0], ["Bi", "6a", 0, 0, 0.3194], ["S", "18b", 0.2132, 0.4414, 0.3288]], "relaxed_in": "r²SCAN", "starting_structure": "a guess, made by putting other elements into another crystal's structure, and relaxing or resizing it with learned potentials"}, "values": {"static_permittivity": 15.3, "electronic_permittivity": 8.5, "ionic_permittivity": 6.84, "refractive_index": 2.92, "principal_refractive_indices": [2.846, 2.95, 2.95], "birefringence": 0.105, "reflectance_below_the_gap": 0.239, "electronic_polarisability_Å3_per_formula_unit": 27.2, "static_permittivity_tensor": [[16.3, 0, 0], [0, 16.3, 0], [0, 0, 13.4]], "electronic_permittivity_tensor": [[8.7, 0, 0], [0, 8.7, 0], [0, 0, 8.1]], "born_charges_e": [{"site": "Ag", "mean": 0.92, "tensor": [[1.09, -0.03, -0.11], [-0.01, 0.8, -0.21], [0.04, -0.3, 0.87]]}, {"site": "Bi", "mean": 3.13, "tensor": [[3.29, 0.22, 0], [-0.22, 3.29, 0], [0, 0, 2.82]]}, {"site": "S", "mean": -1.96, "tensor": [[-1.42, 0.02, 0.06], [-0.07, -2.66, -0.64], [0.15, -0.4, -1.81]]}], "infrared_active_frequencies_cm-1": [21, 29, 30, 40, 44, 47, 58, 83, 86, 90, 191, 208, 216, 227, 237, 267, 274, 294, 304], "permittivity_that_each_adds": [1.83, 0.02, 0.74, 0.19, 0.76, 0.04, 0.0, 0.0, 0.65, 0.31, 0.0, 0.11, 0.16, 1.01, 0.37, 0.04, 0.37, 0.18, 0.06], "other_optical_frequencies_cm-1": [20, 43, 52, 104, 230, 245, 312], "highest_polar_longitudinal_frequency_cm-1": 307}, "ground_state": {"method": "r²SCAN", "program": "dft", "energy_above_hull_meV_per_atom": 16, "magnetic_order": "none"}, "notes_on_the_results": {"notes": ["Of the 6.84 that the ions add to the mean permittivity, 1.83 comes from the vibration at 21 cm⁻¹ (kinetic energy 88% Ag), 1.01 from that at 227 cm⁻¹ (77% S and 13% Ag) and 0.76 from that at 44 cm⁻¹ (49% Ag, 40% Bi and 11% S). The polar vibrations' mean frequency, weighted by what each adds and taken over inverse squares, is 35 cm⁻¹.", "The lowest optical vibration's kinetic energy is 95% Ag, and the highest one's 91% S.", "The lowest vibration at Γ, at 20 cm⁻¹, is too near zero to tell whether the crystal would distort.", "With so narrow a gap the electronic permittivity can be far off.", "The remaining notes are on the crystal's structure and ground state.", "Another structure of this formula, one built by analogy with a form of Ag₃SbS₃, in space group P2_1/c, lies 11 meV per atom below the crystal."]}, "run_times": {"this_property": ["r²SCAN DFPT Γ-point phonons, permittivity and Born charges with their ground state (14 atoms, 54 k-points, further k-points of its own for the field's response): 48 s on 16 vCPUs (AMD EPYC).", "r²SCAN DFPT Γ-point phonons with their ground state (14 atoms, 6×6×6 k-mesh): 77 s on 16 vCPUs (AMD EPYC).", "Together these used 33 vCPU-minutes."]}}